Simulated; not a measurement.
{"formula": "NaLiGe2F6", "space_group": "C2/c", "property": "relaxed structure and formation energy", "method": {"name": "r²SCAN", "program": "dft", "known_error": "On oxides and halides in our tests, it missed measured formation enthalpies by 0.07 eV per atom and volumes by 1% on average. Its competing phases and elements may have used any of our builds. Put on one zero, their energies agreed within 0.13 meV per atom in nine of ten, but about one magnetic run in fifty ended in another state."}, "notes": ["A learned potential took the relaxation's first steps, and DFT finished it. No distortion of lower symmetry was looked for, except any that an order of spins or orbitals brings, so the crystal may be unstable against one.", "The hull is built from a list of measured and predicted phases of these elements, in the same method. Most of those were relaxed by a learned potential and then loosely by DFT, which in a few left the potential's cell as it was.", "A label such as F1 counts that element's sites, in the structure's order.", "The formation energy is relative to bcc Na, bcc Li, diamond Ge and F₂ molecules.", "Our list of phases has no other structure of this formula, so none was compared.", "The gap of a halide in r²SCAN is typically 25 to 35% too narrow, by our tests."], "structure": {"cell": {"a": 9.868, "b": 10.152, "c": 7.144, "beta": 118.2}, "sites": [["Na", "4e", 0, 0.054, 0.25], ["Li", "4e", 0, 0.7499, 0.25], ["Ge", "8f", 0.1802, 0.3718, 0.2575], ["F", "8f", 0.1034, 0.1229, 0.6582], ["F", "8f", 0.1319, 0.3489, 0.9781], ["F", "8f", 0.1859, 0.1913, 0.2931]], "relaxed_in": "r²SCAN", "before_relaxation": {"source": "a calculated one from the Alexandria database", "space_group": "C2/c", "cell": {"a": 9.967, "b": 10.46, "c": 6.984, "beta": 115.69}, "sites": [["Na", "4e", 0, 0.0558, 0.25], ["Li", "4e", 0, 0.7511, 0.25], ["Ge", "8f", 0.1779, 0.3706, 0.2662], ["F", "8f", 0.1078, 0.1193, 0.6629], ["F", "8f", 0.1231, 0.3557, 0.9741], ["F", "8f", 0.1847, 0.1905, 0.2916]]}}, "values": {"formation_energy_eV_per_atom": -2.554, "energy_above_hull_meV_per_atom": 102, "cohesive_energy_eV_per_atom": 4.12, "band_gap_eV": 4.31, "gap_is_direct": false, "least_direct_gap_eV": 4.36, "density_g_per_cm3": 3.05, "volume_Å3_per_atom": 15.77, "magnetic_order": "none", "dimensions_of_bonding": 3, "is_polar": false, "nearest_neighbours_Å": {"Ge–F": 1.83, "Li–F": 1.83, "Na–F": 2.21}, "neighbours": {"Na": "6 F (2 at 2.21, 2 at 2.31 and 2 at 2.69 Å)", "Li": "4 F (2 at 1.83 and 2 at 1.94 Å) [LiF₄ tetrahedron, angles 97 to 114°]", "Ge": "3 F (1 at 1.83, 1 at 1.85 and 1 at 1.93 Å) [GeF₃ trigonal pyramid]", "F1": "1 Ge at 1.93 Å, 1 Li at 1.94 Å and 2 Na at 2.31 and 2.69 Å", "F2": "1 Li at 1.83 Å and 1 Ge at 1.83 Å", "F3": "1 Ge at 1.85 Å and 1 Na at 2.21 Å"}, "shortest_distances_of_other_pairs_Å": {"Na–Li": 3.09, "Li–Ge": 3.41, "Ge–Ge": 3.51, "Na–Ge": 3.52, "Na–Na": 3.74}, "lowest_mixture_of_other_formulas": [{"formula": "NaLiGeF6", "space_group": "P312", "share_of_atoms": 0.9, "formation_energy_eV_per_atom": -2.951, "structure_is_from": "Alexandria"}, {"formula": "Ge", "share_of_atoms": 0.1}], "energy_above_that_mixture_meV_per_atom": 102}, "notes_on_the_results": {"notes": ["Through its 6 F, Na shares edges with 2 Na and 1 Li, and corners with 2 Li and 6 Ge. Through its 4 F, Li shares an edge with 1 Na, and corners with 2 Na and 4 Ge. Through its 3 F, Ge shares corners with 3 Na and 2 Li.", "No moments survive from a start with parallel spins.", "The band gap is indirect, from a point near k = (0, 0.33, 0) to the zone-boundary point k = (0, 1, 0). The least direct gap lies at the zone-boundary point k = (0, 1, 0). Here k is in the reciprocal axes of the conventional cell."]}, "run_times": {"relaxation_and_ground_state": ["The learned potential PET-MAD, first guess at the structure, which DFT may not use (20 atoms): 20 s on 4 vCPUs (AMD EPYC).", "r²SCAN single point (20 atoms, 36 k-points, spin-polarised): 24 s on 4 vCPUs (Intel Xeon).", "r²SCAN single point (20 atoms, 144 k-points): 11 s on 16 vCPUs (Intel Xeon).", "r²SCAN relaxation (20 atoms, 36 k-points, 7 steps): 7 s on 16 vCPUs (Intel Xeon).", "r²SCAN single point with band energies, 2 runs (20 atoms, 36 k-points): 7 s (bands at 33 k-points) and 12 s (bands at 89 k-points) on 16 vCPUs (Intel Xeon).", "r²SCAN single point with band energies (20 atoms, 36 k-points, bands at 15 k-points): 18 s on 4 vCPUs (Intel Xeon).", "Together these used 14 vCPU-minutes."]}}